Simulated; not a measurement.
{"formula": "In2TiCl5", "space_group": "Cm", "property": "effective masses", "method": {"name": "r²SCAN+U+rVV10 without spin–orbit coupling or phonons, as the bare bands' conductivity masses, averaged over each edge's carriers at 300 K", "program": "The DFT code and BoltzTraP2 26.3.1"}, "notes": ["A carrier's mass is the harmonic mean over directions.", "The distance to the next band is the least at one k-point, among the states within 0.1 eV of the edge.", "A density-of-states mass is that of one band with both spins which would hold as many carriers.", "Spin–orbit coupling on its heavy atoms can change the masses markedly.", "The moments are held in their order, which a real crystal may have lost at 300 K. Another order, even of nearly the same energy, can halve or double a heavy mass.", "These masses can depend strongly on the U, and with the same U two codes differed by a quarter in one of our tests. Real carriers in such a crystal may hop as small polarons, which are left out.", "Coordinates of k are in the reciprocal axes of the conventional cell.", "The remaining notes are on the crystal's structure and ground state.", "In our tests on five chlorides and bromides, the gap in r²SCAN with a U was up to 1.5 eV too narrow.", "r²SCAN+U+rVV10 can choose the wrong magnetic order, or give one to a crystal that really has none.", "A U can give moments to a compound with one d electron that really has none, as it does the metal SrVO₃, and VO₂, whose ions really pair."], "caution": "Some of these results are doubtful; see the notes after them.", "values": {"electron_mass_mₑ": 6.9, "electron_masses_by_direction_mₑ": {"at 6° from c": 4.1, "at 6° from the normal to the bc plane": 10, "along b": 11}, "electron_density_of_states_mass_mₑ": 3.8, "effective_density_of_conduction_states_at_300_K_per_cm3": 1.8e+20, "conduction_bottom_at": "Γ", "distance_to_the_next_conduction_band_of_its_spin_eV": 0.2, "distance_to_the_conduction_bottom_of_the_other_spin_eV": 0.58, "hole_mass_mₑ": 5.4, "hole_masses_by_direction_mₑ": {"at 19° from the normal to the ab plane": 2.9, "along b": 8.2, "at 19° from a": 11}, "hole_density_of_states_mass_mₑ": 3.8, "effective_density_of_valence_states_at_300_K_per_cm3": 1.9e+20, "valence_top_at": "zone-boundary point k = (0, 0, 0.5)", "distance_to_the_next_valence_band_of_its_spin_eV": 0.67, "distance_to_the_valence_top_of_the_other_spin_eV": 0.64}, "structure": {"cell": {"a": 8.82, "b": 10.769, "c": 6.501, "beta": 127.11}, "sites": [["In", "4b", 0, 0.2254, 0], ["Ti", "2a", 0.456, 0, 0.4199], ["Cl", "2a", 0.1673, 0, 0.357], ["Cl", "2a", 0.3817, 0, 0.0117], ["Cl", "2a", 0.7109, 0, 0.8548], ["Cl", "4b", 0.4606, 0.2283, 0.4117]], "relaxed_in": "r²SCAN+U+rVV10 (U = 1.4 eV on Ti)", "starting_structure": "a calculated one from the Alexandria database"}, "ground_state": {"method": "r²SCAN+U+rVV10", "program": "dft", "energy_above_hull_meV_per_atom": 70, "magnetic_order": "ferromagnetic", "kind_of_order_is_decided_in_this_method": false}, "notes_on_the_results": {"notes": ["The remaining notes are on the crystal's structure and ground state.", "The crystal's relaxation moved far from the starting structure.", "The magnetic order is undecided, since the lowest states are too close to rank with confidence.", "The gap depends on the order: in r²SCAN+U+rVV10 and on the same k-points, another state, with opposed spins and no net moment, has a gap that is 0.17 eV wider."], "on_the_method": {"known_error": "We have no test on magnets or on bands as narrow as its electrons' and holes', whose masses depend strongly on the functional and the U, and whose real carriers often hop as small polarons."}}, "run_times": {"this_property": ["r²SCAN+U+rVV10 single point with band energies, 5 runs (8 atoms, 192 k-points, spin-polarised): from 24 s (bands at 72 k-points) to 53 s (bands at 320 k-points) on 16 vCPUs (Intel Xeon), summing to 3.3 min.", "BoltzTraP2, band interpolation and Boltzmann transport (8 atoms, 3 bands, 301 irreducible k-points): 6 s on 4 vCPUs (AMD EPYC).", "Together these used 53 vCPU-minutes."]}}